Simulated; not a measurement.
{"formula": "CdVO3Cl", "space_group": "Pnma", "property": "lattice thermal conductivity", "of": {"temperature_K": 600}, "method": {"name": "the phonons' Boltzmann equation with three-phonon, four-phonon and isotope scattering, and wave-like tunnelling between branches, on forces from r²SCAN", "program": "The DFT code, phono3py 4.13 and FourPhonon 1.3, with our own scripts for the force constants", "known_error": "In our tests near 300 K, some in PBEsol, crystals that were too anharmonic for this method or had imaginary modes came out at 0.3 to 4 times the measured value."}, "notes": ["The crystal is taken as perfectly ordered, and any mixing of its elements on one kind of site, as in a solid solution, would usually lower the conductivity, and greatly if their masses differ widely.", "Wavevectors q are in the reciprocal axes of the conventional cell.", "The remaining notes are on the crystal's structure and ground state.", "In our tests on thirteen oxides of pentavalent V, the gap in r²SCAN was from 13% narrower than the measured one to 30% wider, and more often wider."], "caution": "Some of these results are doubtful; see the notes after them.", "structure": {"cell": {"a": 15.822, "b": 3.643, "c": 6.864}, "sites": [["Cd", "4c", 0.1676, 0.25, 0.0769], ["V", "4c", 0.4962, 0.25, 0.8181], ["O", "4c", 0.0088, 0.25, 0.3953], ["O", "4c", 0.0786, 0.25, 0.822], ["O", "4c", 0.4074, 0.25, 0.6819], ["Cl", "4c", 0.2307, 0.25, 0.4401]], "relaxed_in": "r²SCAN", "starting_structure": "a calculated one from the Materials Project"}, "values": {"conductivity_W_per_m_K": null}, "ground_state": {"method": "r²SCAN", "program": "dft", "energy_above_hull_meV_per_atom": 4, "magnetic_order": "none"}, "notes_on_the_results": {"notes": ["The conductivity isn't settled, since at 600 K the calculated widths of its phonons are on average 10.8% of their frequencies, and we trust this perturbation theory only up to 8%. Without four-phonon scattering, whose calculated rates are unsure once they are so high, the mean width would be 6.8%. The fitted force constants give no imaginary phonon.", "The solution itself came to 1.21 W/(m K), as a mean over directions. That and the figures below may be far off, and count as no values. In our tests, crystals that were too anharmonic mostly came out at 0.4 to 0.9 times their measured conductivities, but CuI at 4 times. The force constants were fitted to the forces in 58 randomly displaced supercells, with Born charges found by perturbation theory with r²SCAN.", "By direction, the solution came to 0.62 W/(m K) along a, 2.07 along b and 0.94 along c.", "The heat capacity is 2.33 MJ/(m³ K). In displacements as large as classical thermal motion's, the cubic forces are 22% of the harmonic ones. The strongest bonds set that figure, which says little of a loosely held atom. Over all the modes, most of which carry little heat, the phonons' widths are on average 10.8% of their frequencies, and would be 6.8% without four-phonon scattering. Four-phonon collisions make 28% of the scattering of those that carry the heat.", "Half of the heat is carried by phonons below 101 cm⁻¹, and nine tenths below 601, in a spectrum that reaches 1046 and whose widest gap runs from 904 to 977. Half is carried by free paths of over 1.0 nm, in modes that hold 4.8% of the heat capacity. Half is carried by phonons that are faster than 2.3 km/s, and half by those that live longer than 0.45 ps. These medians follow whichever modes still carry the heat, so more scattering can raise them. Those figures are of the mean over directions. In the worst one, half of the heat is carried by modes that hold 0.16% of the heat capacity, and the carriers' velocities have a median component that way of 1.7 km/s, and their lifetimes a median of 3.3 ps. In the best, those are 4.3%, 2.5 km/s and 0.28 ps.", "By frequency, in steps of 100 cm⁻¹ from zero, the shares of the heat are 50, 12, 9, 10, 1, 8 and 7%, with 4% above 700. By branch, counted from the lowest at each wavevector, the first 6 carry 12, 14, 7, 4, 5 and 3%, and the other 66 together 55%.", "These are the 8 modes with the largest shares of the heat on this mesh of 273 wavevectors, each with its number of equivalent wavevectors, its frequency, speed and lifetime, and their joint share: branch 2 at q = (0, 1/13, 0), ×2, 18 cm⁻¹, 2.8 km/s, 14 ps, 2.2%; branch 2 at q = (0, 0, 1/7), ×2, 18 cm⁻¹, 2.5 km/s, 18 ps, 2.2%; branch 1 at q = (1/3, 0, 0), ×2, 15 cm⁻¹, 2.0 km/s, 18 ps, 1.6%; branch 2 at q = (1/3, 0, 1/7), ×4, 23 cm⁻¹, 2.2 km/s, 9.1 ps, 1.6%; branch 2 at q = (1/3, 1/13, 0), ×4, 24 cm⁻¹, 2.4 km/s, 7.2 ps, 1.5%; branch 1 at q = (0, 1/13, 0), ×2, 15 cm⁻¹, 2.2 km/s, 15 ps, 1.5%; branch 3 at q = (0, 1/13, 0), ×2, 40 cm⁻¹, 4.7 km/s, 3.1 ps, 1.4%; branch 1 at q = (1/3, 1/13, 1/7), ×8, 22 cm⁻¹, 2.0 km/s, 5.6 ps, 1.4%. The modes nearest Γ also stand for the longer waves that the mesh misses, so their shares, and those of the lowest frequencies, depend on the mesh. The four-phonon rates are sampled at random, so the lifetime and share of a mode that is scattered mostly that way can be far off.", "It would be 33% higher without four-phonon scattering, the same with one isotope of each element, and 1% lower by relaxation times, which treat every collision as resisting the flow. Tunnelling between modes gives 43% of it, or 0.52 W/(m K), which is left out of the shares of the heat above. Our own correction for the longest sound waves, which phono3py's mesh samples poorly, gives 6% of the conductivity. In grains of 100 nm, whose walls scatter every phonon, it is 1.17 W/(m K), or 97% as much. That includes 0.52 W/(m K) of tunnelling, which was calculated again with the walls' scattering added to the modes' widths. Of the heat in those grains, tunnelling aside, half is carried below 130 cm⁻¹ and nine tenths below 603, and the lowest three branches carry 29%. With tunnelling, the conductivity within such a grain is 0.59 W/(m K) along a, 2.01 along b and 0.90 along c. Tunnelling isn't calculated again for the mean values without four-phonon scattering and with one isotope of each element, but is held at 0.52 W/(m K).", "By the fitted force constants, the lowest optical mode at Γ is 34 cm⁻¹, moving the atoms mostly along b, with 43% of its kinetic energy on Cd, 28% on V and 24% on O; and the lowest mode of the waves that double the cell, at q = (1/2, 0, 0), is 21 cm⁻¹, moving the atoms mostly along b, with 45% of its kinetic energy on Cd, 22% on V, 20% on O and 12% on Cl. Under 40 cm⁻¹ the fit can be off by tens of cm⁻¹, and can hide a weak instability. A mode can be low because its atoms are heavy, so these shares needn't show which atom is held most loosely.", "At 600 K its phonons are strongly damped. Heat then also shifts their frequencies, which is left out, and can change the value by a third or more.", "A separate calculation of its harmonic spectrum, by frozen waves, found no imaginary mode at its own wavevectors."]}, "run_times": {"this_property": ["Drawing of randomly displaced supercells: 2 s on 4 vCPUs (AMD EPYC).", "r²SCAN single point, 62 runs: from 8 s (96 atoms, 2 k-points) to 32 s (96 atoms, 4 k-points) on 16 vCPUs, summing to 18 min.", "r²SCAN DFPT permittivity and Born charges with their ground state (24 atoms, 30 k-points, further k-points of its own for the field's response): 19 s on 16 vCPUs (AMD EPYC).", "phono3py and FourPhonon, phonon Boltzmann transport with three-phonon scattering and randomly sampled four-phonon processes, after a fit of force constants to given forces (24 atoms, 273 three-phonon q-points): 9.8 min on 16 vCPUs (AMD EPYC).", "Together these used 7.6 vCPU-hours."]}}